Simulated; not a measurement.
{"formula": "Cs3Tm2YS6", "space_group": "C2/m", "property": "relaxed structure and formation energy", "method": {"name": "r²SCAN+rVV10", "program": "our DFT code"}, "notes": ["A learned potential took the relaxation's first steps, and DFT finished it. No distortion of lower symmetry was looked for, except any that an order of spins or orbitals brings, so the crystal may be unstable against one.", "The hull is built from a list of measured and predicted phases of these elements, in the same method. Most of those were relaxed by a learned potential and then loosely by DFT, which in a few left the potential's cell as it was.", "A label such as Cs1 counts that element's sites, in the structure's order.", "The formation energy is relative to bcc Cs, hcp Tm (taken without spin, though weak 5d moments would lower that metal by about 25 meV per atom in r²SCAN with 4f frozen), hcp Y (ferromagnetic in r²SCAN+rVV10, unlike the real metal; the moments lower that metal by about 40 meV per Y atom) and orthorhombic S₈.", "Our list of phases has no other structure of this formula, so none was compared.", "Tm is calculated as trivalent, with its 4f electrons held in the core, so their moment and levels are left out. Its PAW file is pslibrary's, regenerated with an added f projector that was set by agreement with VASP.", "Holding 4f in the core leaves false steps in formation energy from one lanthanide to the next. The energy above the hull mostly cancels these steps. A frozen 4f shell overstates the lanthanides' contraction. In our r²SCAN tests against measured cells, insulators' volumes were typically 2% too large with Pr or Nd and 1 to 2% too small with Dy to Tm, against 0.5% too large with Y, La or Lu. Tm's empty 4f level may really lie below the conduction band, and narrow the gap.", "The gap in r²SCAN+rVV10 is usually too narrow, unless a real 4f level lies inside it."], "values": {"formation_energy_eV_per_atom": -2.176, "energy_above_hull_meV_per_atom": 3, "band_gap_eV": 2.43, "gap_is_direct": false, "least_direct_gap_eV": 2.76, "density_g_per_cm3": 5.03, "volume_Å3_per_atom": 27.99, "magnetic_order_without_4f_moments": "none", "dimensions_of_bonding": 3, "is_polar": false, "nearest_neighbours_Å": {"Tm–S": 2.72, "Y–S": 2.76, "Cs–S": 3.43}, "neighbours": {"Cs1": "6 S (2 at 3.43 and 4 at 3.46 Å)", "Cs2": "6 S (2 at 3.43, 2 at 3.45 and 2 at 3.46 Å)", "Tm": "6 S (2 at 2.72 and 4 at 2.73 Å) [TmS₆ octahedron, angles 85 to 94°]", "Y": "6 S at 2.76 Å [YS₆ octahedron, angles 85 to 95°]", "S1": "2 Tm at 2.72 Å, 1 Y at 2.76 Å and 3 Cs (1 at 3.43 and 2 at 3.45 Å)", "S2": "2 Tm at 2.73 Å, 1 Y at 2.76 Å and 3 Cs (1 at 3.43 and 2 at 3.46 Å)"}, "lowest_mixture_of_other_formulas": [{"formula": "CsTmS2", "space_group": "P6_3/mmc", "share_of_atoms": 0.667, "formation_energy_eV_per_atom": -2.178, "structure_is_from": "the Materials Project"}, {"formula": "CsYS2", "space_group": "P6_3/mmc", "share_of_atoms": 0.333, "formation_energy_eV_per_atom": -2.181, "structure_is_by_analogy": true}], "energy_above_that_mixture_meV_per_atom": 3}, "structure": {"cell": {"a": 6.959, "b": 12.053, "c": 8.337, "beta": 106.16}, "sites": [["Cs", "2a", 0, 0, 0], ["Cs", "4g", 0, 0.334, 0], ["Tm", "4h", 0, 0.1667, 0.5], ["Y", "2d", 0, 0.5, 0.5], ["S", "4i", 0.2231, 0, 0.6812], ["S", "8j", 0.2292, 0.3313, 0.6815]], "relaxed_in": "r²SCAN+rVV10", "before_relaxation": {"source": "a calculated one from the Alexandria database", "space_group": "C2/m", "cell": {"a": 7.055, "b": 12.219, "c": 8.391, "beta": 106.27}, "sites": [["Cs", "2a", 0, 0, 0], ["Cs", "4g", 0, 0.3339, 0], ["Tm", "4h", 0, 0.1667, 0.5], ["Y", "2d", 0, 0.5, 0.5], ["S", "4i", 0.223, 0, 0.6801], ["S", "8j", 0.2286, 0.3315, 0.6803]]}}, "notes_on_the_results": {"notes": ["Through its 6 S, Tm shares edges with 3 Tm and 3 Y. Through its 6 S, Y shares edges with 6 Tm. That count leaves out Cs.", "No moments survive from a start with parallel spins.", "The band gap is indirect, from Γ to the zone-boundary point k = (0.5, 0.5, −0.5). The least direct gap lies at a point near k = (0.5, 0.39, −0.5). Here k is in the reciprocal axes of the conventional cell."], "on_the_method": {"known_error": "On compounds with a large volume per atom in our tests, it missed measured formation enthalpies by 0.06 eV per atom and volumes by 1.7% on average. Its competing phases and elements may have used any of our builds. Put on one zero, their energies agreed within 0.13 meV per atom in nine of ten, but about one magnetic run in fifty ended in another state."}}, "run_times": {"relaxation_and_ground_state": ["The learned potential PET-OMat, first guess at the structure, which DFT may not use (12 atoms): 13 s on 4 vCPUs (AMD EPYC).", "Our DFT code, r²SCAN+rVV10 single point (12 atoms, 30 k-points, spin-polarised): 30 s on 4 vCPUs (Intel Xeon).", "Our DFT code, r²SCAN+rVV10 single point (12 atoms, 108 k-points): 10 s on 16 vCPUs (Intel Xeon).", "Our DFT code, r²SCAN+rVV10 relaxation (12 atoms, 30 k-points, 5 steps): 11 s on 16 vCPUs (Intel Xeon).", "Our DFT code, r²SCAN+rVV10 single point with band energies, 3 runs (12 atoms, 30 k-points): from 23 s (bands at 51 k-points) to 30 s (bands at 77 k-points) on 16 vCPUs (Intel Xeon), summing to 77 s.", "Together these used 29 vCPU-minutes."]}}